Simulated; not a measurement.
{"formula": "CrGa2Sb2", "space_group": "Ibam", "property": "relaxed structure and formation energy", "method": {"name": "r²SCAN", "program": "dft", "known_error": "On magnetic metals in our tests, it missed measured formation enthalpies by 0.08 eV per atom and volumes by 2% on average. Its competing phases and elements may have used one too. Put on one zero, their energies agreed within 0.13 meV per atom in nine of ten, but about one magnetic run in fifty ended in another state."}, "notes": ["A learned potential took the relaxation's first steps, and DFT finished it. No distortion of lower symmetry was looked for, except any that an order of spins or orbitals brings, so the crystal may be unstable against one.", "The values with spin–orbit coupling rest on a further run, with no atom moved and the spins started along c. All the others leave it out.", "The hull is built from a list of measured and predicted phases of these elements, in the same method. Most of those were relaxed by a learned potential and then loosely by DFT, which in a few left the potential's cell as it was.", "In our tests the cohesive energies of 22 transition metals missed by 0.4 eV per atom on average, and a compound carries its elements' errors in proportion.", "The states at the Fermi level are averaged over about 0.1 eV.", "Our list of phases has no other structure of this formula, so none was compared.", "r²SCAN puts the magnetic metals Cr, Fe and Co too low in energy beside many of their compounds, so one that has been made can seem unstable, most of all where that element is among its competing phases. In our tests, the formation energies of CoSb, Co₂P, Zr₂Co, HfCo₂, FeGe, FeSi and Cr₃Si lay about 0.1 to 0.2 eV per atom above measured ones, but those of Pt's alloys with Cr or Fe (CrPt₃, FePt, FePt₃ and Fe₃Pt) lay about as far below.", "A non-collinear magnetic order, of which none was calculated, may be lower.", "r²SCAN can give a metal moments that are too large, or that the real one lacks, and can choose the wrong order."], "values": {"formation_energy_eV_per_atom": -0.079, "energy_above_hull_meV_per_atom": 117, "cohesive_energy_eV_per_atom": 2.93, "band_gap_eV": 0.0, "states_at_fermi_level_per_eV_per_atom": 0.1, "unenhanced_sommerfeld_coefficient_mJ_per_K2_per_mol_of_atoms": 0.23, "density_g_per_cm3": 6.96, "volume_Å3_per_atom": 20.77, "magnetic_order": "antiferromagnetic", "kind_of_order_is_decided_in_this_method": true, "net_moment_μB_per_formula_unit": 0.0, "formation_energy_with_spin_orbit_eV_per_atom": -0.077, "band_gap_with_spin_orbit_eV": 0.0, "states_at_fermi_level_with_spin_orbit_per_eV_per_atom": 0.1, "dimensions_of_bonding": 3, "is_polar": false, "nearest_neighbours_Å": {"Cr–Ga": 2.66, "Ga–Sb": 2.73}, "neighbours": {"Cr": "4 Ga at 2.66 Å, 4 Sb at 2.74 Å and 2 Cr at 2.94 Å", "Ga": "2 Cr at 2.66 Å and 6 Sb at 2.73 to 3.25 Å", "Sb": "6 Ga at 2.73 to 3.25 Å and 2 Cr at 2.74 Å"}, "shortest_distances_of_other_pairs_Å": {"Sb–Sb": 3.97}, "lowest_mixture_of_other_formulas": [{"formula": "GaSb", "space_group": "F-43m", "share_of_atoms": 0.6, "formation_energy_eV_per_atom": -0.235, "structure_is_from": "the Materials Project"}, {"formula": "CrGa", "space_group": "P4/mmm", "share_of_atoms": 0.2, "formation_energy_eV_per_atom": -0.126, "structure_is_by_analogy": true}, {"formula": "CrSb", "space_group": "P6_3/mmc", "share_of_atoms": 0.2, "formation_energy_eV_per_atom": -0.147, "structure_is_from": "the Materials Project"}], "energy_above_that_mixture_meV_per_atom": 117}, "structure": {"cell": {"a": 5.974, "b": 11.808, "c": 5.889}, "sites": [["Cr", "4a", 0, 0, 0.25], ["Ga", "8j", 0.2303, 0.371, 0], ["Sb", "8j", 0.2262, 0.6381, 0]], "relaxed_in": "r²SCAN", "before_relaxation": {"source": "a calculated one from the Open Quantum Materials Database", "space_group": "Ibam", "cell": {"a": 6, "b": 11.828, "c": 5.919}, "sites": [["Cr", "4a", 0, 0, 0.25], ["Ga", "8j", 0.2311, 0.3722, 0], ["Sb", "8j", 0.2291, 0.6361, 0]]}}, "notes_on_the_results": {"notes": ["The formation energy is relative to antiferromagnetic bcc Cr, α-Ga and rhombohedral Sb.", "It has no gap, as the valence and conduction bands overlap, by at least 0.33 eV.", "With spin–orbit coupling it has no gap, as the valence and conduction bands overlap by at least 0.31 eV. Without it there is none, as they overlap by at least 0.33 eV. The two overlaps come from different k-points, so a change in them needn't all be the coupling's."]}, "run_times": {"relaxation_and_ground_state": ["r²SCAN single point, 4 runs (10 atoms): from 13 s (240 k-points, light settings) to 32 s (240 k-points, spin-polarised, light settings) on 4 vCPUs, summing to 80 s.", "r²SCAN single point, 11 runs (spin-polarised): from 9 s (20 atoms, 120 k-points, light settings) to 83 s (20 atoms, 288 k-points) on 16 vCPUs (AMD EPYC), summing to 4.0 min.", "r²SCAN relaxation, 4 runs (spin-polarised): from 15 s (10 atoms, 200 k-points, 6 steps) to 47 s (20 atoms, 98 k-points, 6 steps) on 16 vCPUs (AMD EPYC), summing to 1.8 min.", "r²SCAN single point with band energies, 3 runs (20 atoms, 288 k-points, spin-polarised): from 28 s (bands at 45 k-points) to 74 s (bands at 135 k-points) on 16 vCPUs (AMD EPYC), summing to 2.4 min.", "r²SCAN single point with density of states (20 atoms, 75 k-points, 600-point k-mesh for the density of states, spin-polarised): 47 s on 16 vCPUs (AMD EPYC).", "r²SCAN+SOC single point with density of states (20 atoms, 75 k-points, 600-point k-mesh for the density of states): 22 min on 16 vCPUs (AMD EPYC).", "r²SCAN+SOC single point with band energies (20 atoms, 75 k-points, bands at 15 k-points): 4.7 min on 16 vCPUs (AMD EPYC).", "Together these used 9.6 vCPU-hours."]}}